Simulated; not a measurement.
{"formula": "Mg12Au2Ga5", "space_group": "C2/m", "property": "electric field gradients and quadrupole couplings", "method": {"name": "r²SCAN", "program": "dft", "known_error": "These runs use's own PAW data, which differ from the ground state's."}, "notes": ["The gradients are for atoms at rest. Vzz is the tensor's principal value of largest size. A coupling is the size of eQVzz/h, for the isotope's tabulated quadrupole moment Q (Stone, IAEA, INDC(NDS)-0833, 2021). A site's number counts its element's sites in the structure's order.", "Spin–orbit coupling is left out, which can move the gradients at and beside Au. In our tests it moved some heavy elements' by next to nothing, and Bi's in Bi₂Se₃ by over half."], "caution": "Some of these results are doubtful; see the notes after them.", "values": {"sites": {"Mg1": {"Vzz_1e21_V_per_m2": 0.78, "asymmetry": 0.38, "isotope": "25Mg", "quadrupole_coupling_size_MHz": 3.77, "highest_NQR_line_MHz": 1.1}, "Mg2": {"Vzz_1e21_V_per_m2": 1.06, "asymmetry": 0.39, "isotope": "25Mg", "quadrupole_coupling_size_MHz": 5.1, "highest_NQR_line_MHz": 1.49}, "Mg3": {"Vzz_1e21_V_per_m2": 0.67, "asymmetry": 0.48, "isotope": "25Mg", "quadrupole_coupling_size_MHz": 3.24, "highest_NQR_line_MHz": 0.934}, "Mg4": {"Vzz_1e21_V_per_m2": -1.61, "asymmetry": 0.78, "isotope": "25Mg", "quadrupole_coupling_size_MHz": 7.75, "highest_NQR_line_MHz": 2.12}, "Au": {"Vzz_1e21_V_per_m2": -1.67, "asymmetry": 0.06, "Vzz_axis": "towards a neighbouring Mg", "isotope": "197Au", "quadrupole_coupling_size_MHz": 22.1, "highest_NQR_line_MHz": 11.1}, "Ga1": {"Vzz_1e21_V_per_m2": -4.11, "asymmetry": 0.98, "isotope": "69Ga", "quadrupole_coupling_size_MHz": 17.0, "highest_NQR_line_MHz": 9.76}, "Ga2": {"Vzz_1e21_V_per_m2": 2.33, "asymmetry": 0.79, "isotope": "69Ga", "quadrupole_coupling_size_MHz": 9.62, "highest_NQR_line_MHz": 5.29}, "Ga3": {"Vzz_1e21_V_per_m2": 5.58, "asymmetry": 0.66, "isotope": "69Ga", "quadrupole_coupling_size_MHz": 23.1, "highest_NQR_line_MHz": 12.3}}}, "structure": {"cell": {"a": 11.528, "b": 9.004, "c": 7.312, "beta": 96.95}, "sites": [["Mg", "4i", 0.1115, 0, 0.1275], ["Mg", "4i", 0.4219, 0, 0.2713], ["Mg", "8j", 0.1107, 0.2723, 0.3761], ["Mg", "8j", 0.1441, 0.1719, 0.7784], ["Au", "4g", 0, 0.2859, 0], ["Ga", "2c", 0, 0, 0.5], ["Ga", "4i", 0.2353, 0, 0.4863], ["Ga", "4i", 0.3372, 0, 0.8934]], "relaxed_in": "r²SCAN", "starting_structure": "a calculated one from the Alexandria database"}, "ground_state": {"method": "r²SCAN", "program": "dft", "energy_above_hull_meV_per_atom": 84, "magnetic_order": "none"}, "notes_on_the_results": {"notes": ["At Au, a coarser mesh of k-points changes the gradient by 15%.", "By Löwdin's projections in the DFT code, Au's d orbitals hold 9.74 electrons, and dxy + dx²−y² − (dxz + dyz)/2 − dz² is 0.00, with z along the axis of Vzz. These counts move charge from anions to cations, so they compare only between sites with like neighbours, and to about 0.03 electron. A positive imbalance makes Vzz more positive, but uneven p orbitals, which aren't counted, often outweigh it.", "The gradient at Au is less sure than the known error says. Those of linear gold(I) were 11 to 38% too small, and those of square-planar gold(III) up to 1.9 mm/s off, most of all where the measured one is near zero.", "At Mg1, Mg2, Mg3, Mg4, Ga1, Ga2 and Ga3, a coarser mesh of k-points may change the gradient by up to a quarter, or by 0.04 × 10²¹ V/m² where it is small.", "Where the asymmetry is near 1, Vzz's sign and axis say little."]}, "run_times": {"this_property": ["r²SCAN single point with electric field gradients (19 atoms, 540 k-points): 50 s on 16 vCPUs (Intel Xeon).", "r²SCAN single point with electric field gradients on a coarser k-mesh as a check (19 atoms, 288 k-points): 2.3 min on 4 vCPUs (Intel Xeon).", "r²SCAN single point (19 atoms, 288 k-points): 20 s on 16 vCPUs (AMD EPYC).", "Together these used 28 vCPU-minutes."]}}